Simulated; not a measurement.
{"formula": "BaLaAuSe3", "space_group": "Cmcm", "property": "infrared spectrum", "method": {"name": "r²SCAN+rVV10, from the harmonic vibrations at Γ and the Born charges, with the response to a field in r²SCAN", "program": "dft", "known_error": "In our tests of r²SCAN on 200 measured infrared and Raman lines of 41 crystals, half of the frequencies were within 1.6% and nine in ten within 7%, soft ones worst, but no intensity was compared with a measurement."}, "notes": ["By symmetry, the optical modes are 5Ag + 4B1g + B2g + 5B3g, seen in Raman spectra alone; 6B1u + 6B2u + 4B3u, seen in infrared spectra alone; and 2Au, seen in neither.", "Only a few kinds of bond are examined in naming a mode's motion, so it may also stretch others.", "The lines are at their harmonic, transverse frequencies. Stability away from Γ wasn't calculated. Intensities are areas, averaged over directions and for a mole of the formula as it's written. A relative one has the largest as 100, and is null where symmetry forbids the line. Brackets give the direction of the field that is absorbed. Only the main shares of the kinetic energy are given.", "The values leave out spin–orbit coupling.", "The remaining notes are on the crystal's structure and ground state.", "The gap in r²SCAN+rVV10 is typically 20 to 30% too narrow, by our tests."], "values": {"infrared_active_lines": 16, "strongest_line_cm-1": 126, "its_intensity_km_per_mol": 421, "total_intensity_km_per_mol": 1234, "highest_polar_longitudinal_frequency_cm-1": 198, "lines": [{"frequency_cm-1": 21, "symmetry": "B3u (∥ a)", "relative_intensity": 1, "raman_active": false, "kinetic_energy": "Au 68%, Se 17%"}, {"frequency_cm-1": 22, "symmetry": "B1g", "relative_intensity": null, "raman_active": true, "kinetic_energy": "Au 95%"}, {"frequency_cm-1": 41, "symmetry": "Ag", "relative_intensity": null, "raman_active": true, "kinetic_energy": "Au 79%"}, {"frequency_cm-1": 42, "symmetry": "B1u (∥ c)", "relative_intensity": 3, "raman_active": false, "kinetic_energy": "Ba 36%, Se 30%, La 26%"}, {"frequency_cm-1": 50, "symmetry": "B3g", "relative_intensity": null, "raman_active": true, "kinetic_energy": "Au 85%"}, {"frequency_cm-1": 53, "symmetry": "Au", "relative_intensity": null, "raman_active": false, "kinetic_energy": "La 55%, Se 45%"}, {"frequency_cm-1": 55, "symmetry": "B2u (∥ b)", "relative_intensity": 0, "raman_active": false, "kinetic_energy": "Au 60%, La 17%, Se 16%"}, {"frequency_cm-1": 58, "symmetry": "B1u (∥ c)", "relative_intensity": 0, "raman_active": false, "kinetic_energy": "Au 48%, La 29%, Se 22%"}, {"frequency_cm-1": 59, "symmetry": "B3g", "relative_intensity": null, "raman_active": true, "kinetic_energy": "Ba 85%"}, {"frequency_cm-1": 65, "symmetry": "B1g", "relative_intensity": null, "raman_active": true, "kinetic_energy": "Ba 78%, Se 20%"}, {"frequency_cm-1": 81, "symmetry": "B3u (∥ a)", "relative_intensity": 0, "raman_active": false, "kinetic_energy": "Ba 63%, La 29%"}, {"frequency_cm-1": 81, "symmetry": "Ag", "relative_intensity": null, "raman_active": true, "kinetic_energy": "Ba 82%"}, {"frequency_cm-1": 86, "symmetry": "B1u (∥ c)", "relative_intensity": 7, "raman_active": false, "kinetic_energy": "Ba 43%, Se 30%, La 26%"}, {"frequency_cm-1": 99, "symmetry": "B2u (∥ b)", "relative_intensity": 29, "raman_active": false, "kinetic_energy": "Ba 68%, Se 23%"}, {"frequency_cm-1": 114, "symmetry": "B2u (∥ b)", "relative_intensity": 4, "raman_active": false, "kinetic_energy": "La 54%, Se 40%"}, {"frequency_cm-1": 116, "symmetry": "B2g", "relative_intensity": null, "raman_active": true, "kinetic_energy": "Se 100%"}, {"frequency_cm-1": 121, "symmetry": "B1g", "relative_intensity": null, "raman_active": true, "kinetic_energy": "Se 84%, Ba 15%"}, {"frequency_cm-1": 121, "symmetry": "Au", "relative_intensity": null, "raman_active": false, "kinetic_energy": "Se 55%, La 45%"}, {"frequency_cm-1": 126, "symmetry": "B3u (∥ a)", "relative_intensity": 100, "raman_active": false, "kinetic_energy": "Se 52%, La 39%"}, {"frequency_cm-1": 129, "symmetry": "B1u (∥ c)", "relative_intensity": 68, "raman_active": false, "kinetic_energy": "Se 56%, La 38%"}, {"frequency_cm-1": 130, "symmetry": "B3g", "relative_intensity": null, "raman_active": true, "kinetic_energy": "Se 89%"}, {"frequency_cm-1": 132, "symmetry": "B1g", "relative_intensity": null, "raman_active": true, "kinetic_energy": "Se 92%", "motion": "stretches Au–Se"}, {"frequency_cm-1": 134, "symmetry": "B3u (∥ a)", "relative_intensity": 7, "raman_active": false, "kinetic_energy": "Se 92%", "motion": "stretches Au–Se"}, {"frequency_cm-1": 137, "symmetry": "Ag", "relative_intensity": null, "raman_active": true, "kinetic_energy": "Se 87%"}, {"frequency_cm-1": 144, "symmetry": "Ag", "relative_intensity": null, "raman_active": true, "kinetic_energy": "Se 94%"}, {"frequency_cm-1": 155, "symmetry": "B2u (∥ b)", "relative_intensity": 34, "raman_active": false, "kinetic_energy": "Se 64%, La 35%"}, {"frequency_cm-1": 160, "symmetry": "B1u (∥ c)", "relative_intensity": 10, "raman_active": false, "kinetic_energy": "Se 55%, La 39%"}, {"frequency_cm-1": 161, "symmetry": "B3g", "relative_intensity": null, "raman_active": true, "kinetic_energy": "Se 89%", "motion": "stretches Au–Se"}, {"frequency_cm-1": 164, "symmetry": "B2u (∥ b)", "relative_intensity": 8, "raman_active": false, "kinetic_energy": "Se 69%, La 26%"}, {"frequency_cm-1": 166, "symmetry": "B1u (∥ c)", "relative_intensity": 21, "raman_active": false, "kinetic_energy": "Se 73%, La 22%"}, {"frequency_cm-1": 170, "symmetry": "B3g", "relative_intensity": null, "raman_active": true, "kinetic_energy": "Se 95%"}, {"frequency_cm-1": 173, "symmetry": "Ag", "relative_intensity": null, "raman_active": true, "kinetic_energy": "Se 96%", "motion": "stretches Au–Se"}, {"frequency_cm-1": 173, "symmetry": "B2u (∥ b)", "relative_intensity": 0, "raman_active": false, "kinetic_energy": "Se 55%, La 39%"}]}, "structure": {"cell": {"a": 4.333, "b": 14.15, "c": 11.041}, "sites": [["Ba", "4c", 0, 0.2496, 0.25], ["La", "4a", 0, 0, 0], ["Au", "4c", 0, 0.5336, 0.25], ["Se", "4c", 0, 0.9194, 0.25], ["Se", "8f", 0, 0.3569, 0.5598]], "relaxed_in": "r²SCAN+rVV10", "starting_structure": "a calculated one from the Open Quantum Materials Database"}, "ground_state": {"method": "r²SCAN+rVV10", "program": "dft", "energy_above_hull_meV_per_atom": 9, "magnetic_order": "none"}, "notes_on_the_results": {"notes": ["The Born charges, as means over directions and each element's atoms, are 2.98 for Ba, 3.79 for La, 0.73 for Au and −2.50 for Se. A line's dipole needn't follow from the mean Born charges, since their principal values run from 2.28 to 4.75 for La and from −3.04 to −2.03 for Se."]}, "run_times": {"this_property": ["r²SCAN+rVV10 finite-difference Γ-point phonons with their ground state (12 atoms, 81 k-points): 2.1 min on 16 vCPUs (AMD EPYC).", "r²SCAN DFPT permittivity and Born charges with their ground state (12 atoms, 81 k-points, further k-points of its own for the field's response): 73 s on 16 vCPUs (AMD EPYC).", "Together these used 53 vCPU-minutes."]}}